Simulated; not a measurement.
{"formula": "C8H4N8Tl2", "space_group": "C2/c", "property": "band gap under pressure", "method": {"name": "r²SCAN+rVV10, from cells of slightly less and more volume with the shape and atoms relaxed, at 0 K", "program": "dft", "known_error": "In our tests of r²SCAN on nine mostly stiff crystals without moments, the gap's dE/d ln V was on average 1.0 eV from the measured one and its dE/dP 7 meV per GPa, though a soft crystal's error per GPa can be many times that."}, "notes": ["The slopes leave out spin–orbit coupling, which can change them.", "The remaining notes are on the crystal's structure and ground state.", "The gap in r²SCAN+rVV10 is typically 20 to 30% too narrow, by our tests.", "With spin–orbit coupling a gap in r²SCAN+rVV10 is usually too narrow, so it needn't be nearer the real one than the gap without."], "structure": {"cell": {"a": 24.369, "b": 3.806, "c": 12.757, "beta": 116.99}, "sites": [["Tl", "8f", 0.0554, 0.0117, 0.425], ["C", "8f", 0.1404, 0.4086, 0.2906], ["C", "8f", 0.1962, 0.3289, 0.3972], ["C", "8f", 0.2015, 0.4177, 0.5079], ["C", "8f", 0.2455, 0.1598, 0.3906], ["N", "8f", 0.0496, 0.4177, 0.6759], ["N", "8f", 0.0736, 0.4372, 0.112], ["N", "8f", 0.0907, 0.4317, 0.7888], ["N", "8f", 0.1304, 0.325, 0.1813], ["H", "8f", 0.1646, 0.4458, 0.016], ["H", "8f", 0.2419, 0.0867, 0.3056]], "relaxed_in": "r²SCAN+rVV10", "starting_structure": "a measured one from the Crystallography Open Database"}, "values": {"gap_slope_with_pressure_meV_per_GPa": -77.7, "gap_slope_with_log_volume_eV": 1.34, "least_direct_gap_slope_with_log_volume_eV": 1.52, "hydrostatic_bulk_modulus_GPa": 17.3}, "ground_state": {"method": "r²SCAN+rVV10", "program": "dft", "energy_above_hull_meV_per_atom": 243, "band_gap_eV": 3.17, "band_gap_with_spin_orbit_eV": 3.03, "magnetic_order": "none"}, "notes_on_the_results": {"notes": ["With 2% less and more volume (steps of 0.02 in ln V), and the shape and atoms relaxed, the pressure changes by +0.36 and −0.33 GPa, which is a bulk modulus of 17.3 GPa. Each 1% of volume changes a by 0.76%, b by 0.44% and c by 0.10%, and the angles too.", "The r²SCAN+rVV10 gap changes by −27 meV when squeezed and by +27 meV when stretched, so dE/d ln V is 1.34 eV and dE/dP is −77.7 meV per GPa.", "The least direct gap changes by −28 meV when squeezed and by +32 meV when stretched, so its dE/d ln V is 1.52 eV and its dE/dP is −88.1 meV per GPa."]}, "run_times": {"this_property": ["r²SCAN+rVV10 relaxation in a fixed cell, 9 runs (44 atoms, 80 k-points): from 15 s (1 step) to 72 s (10 steps) on 16 vCPUs (AMD EPYC), summing to 6.7 min.", "r²SCAN+rVV10 single point with band energies, 3 runs (44 atoms, 24 k-points, bands at 34 k-points): 11 to 13 s each on 16 vCPUs (AMD EPYC), summing to 36 s.", "Together these used 2.0 vCPU-hours."]}}